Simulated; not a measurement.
{"formula": "PbTiO3", "space_group": "Imma", "property": "elastic stiffness", "method": {"name": "r²SCAN, from the stresses under small strains with the atoms relaxed, at 0 K", "program": "dft", "known_error": "In our tests of r²SCAN on semiconductors and insulators without moments, the bulk modulus was typically 6% from the measured one (167 crystals), and the shear modulus 4%, mostly too high (57)."}, "notes": ["The values leave out spin–orbit coupling.", "The remaining notes are on the crystal's structure and ground state.", "A real form can lie above another if it is made at high pressure or temperature. DFT can also misrank two forms, as r²SCAN puts rutile above anatase, and hcp Co above bcc.", "The gap in r²SCAN is typically 20 to 30% too narrow, by our tests."], "caution": "Some of these results are doubtful; see the notes after them.", "values": {"bulk_modulus_GPa": null, "shear_modulus_GPa": null, "young_modulus_GPa": null, "poisson_ratio": null, "elastically_stable": null, "elastic_constants_GPa": null, "density_g_per_cm3": 8.26}, "measured": ["Measured on PbTiO3 (P4mm): density 7.96 g/cm³.", "Measured on PbTiO3 (P4mm): density 7.9 g/cm³ (single crystal).", "Measured on PbTiO3 (P4mm): density 7.72 g/cm³ (ceramic)."], "structure": {"cell": {"a": 5.564, "b": 7.861, "c": 5.57}, "sites": [["Pb", "4e", 0, 0.25, 0.4992], ["Ti", "4a", 0, 0, 0], ["O", "4e", 0, 0.25, 0.9778], ["O", "8g", 0.25, 0.0114, 0.25]], "relaxed_in": "r²SCAN", "starting_structure": "a calculated one from the Open Quantum Materials Database"}, "ground_state": {"method": "r²SCAN", "program": "dft", "energy_above_hull_meV_per_atom": 29, "magnetic_order": "none"}, "notes_on_the_results": {"notes": ["Two cells with opposite strains lie on average 0.07 meV per atom lower than they would if their stress were linear in the strain, so the stresses give no reliable elastic constants. That happens where the structure is a shallow saddle at 0 K, so that a small strain of either sign tips its atoms off their places.", "A linear fit to the stresses all the same gives, in GPa, C₁₁ = 330, C₁₂ = 127, C₁₃ = 114, C₂₂ = 309, C₂₃ = 140, C₃₃ = 319, C₄₄ = 108, C₅₅ = 71.9, C₆₆ = 99.2 (atoms relaxed under strains of about 1%, x along a and y in the plane of a and b). Hill's mean of those gives a bulk modulus of 191 GPa and a shear modulus of 93.1 GPa. These numbers may be far off, and don't count as results.", "The remaining notes are on the crystal's structure and ground state.", "The crystal's relaxation began in space group Pnma with 20 atoms in the primitive cell, and ended within 0.03 Å of the higher symmetry of space group Imma.", "The crystal lies 29 meV per atom above another structure of this formula, a measured one (COD 2107521) in space group P4mm."]}, "run_times": {"this_property": ["r²SCAN relaxation in a fixed cell for the elastic constants, 6 runs (10 atoms, 144 k-points): from 6 s (6 steps) to 19 s (7 steps) on 16 vCPUs, summing to 67 s.", "r²SCAN relaxation in a fixed cell for the elastic constants (10 atoms, 144 k-points, 1 step): 15 s on 4 vCPUs (Intel Xeon).", "Together these used 19 vCPU-minutes."]}}